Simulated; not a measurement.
{"formula": "Co2Pt", "space_group": "I4_1/amd", "property": "relaxed structure and formation energy", "method": {"name": "r²SCAN", "program": "dft", "known_error": "On magnetic metals in our tests, it missed measured formation enthalpies by 0.08 eV per atom and volumes by 2% on average. Its competing phases and elements may have used any of our builds. Put on one zero, their energies agreed within 0.13 meV per atom in nine of ten, but about one magnetic run in fifty ended in another state."}, "notes": ["A learned potential took the relaxation's first steps, and DFT finished it. No distortion of lower symmetry was looked for, except any that an order of spins or orbitals brings, so the crystal may be unstable against one.", "The values with spin–orbit coupling rest on a further run, with no atom moved and the spins started along c. All the others leave it out.", "The hull is built from a list of measured and predicted phases of these elements, in the same method. Most of those were relaxed by a learned potential and then loosely by DFT, which in a few left the potential's cell as it was.", "In our tests the cohesive energies of 22 transition metals missed by 0.4 eV per atom on average, and a compound carries its elements' errors in proportion.", "The states at the Fermi level are averaged over about 0.1 eV.", "A label such as Co1 counts that element's sites, in the structure's order.", "The formation energy is relative to ferromagnetic fcc Co (lower in r²SCAN than its usual form) and fcc Pt.", "r²SCAN puts the magnetic metals Cr, Fe and Co too low in energy beside many of their compounds, so one that has been made can seem unstable, most of all where that element is among its competing phases. In our tests, the formation energies of CoSb, Co₂P, Zr₂Co, HfCo₂, FeGe, FeSi and Cr₃Si lay about 0.1 to 0.2 eV per atom above measured ones, but those of Pt's alloys with Cr or Fe (CrPt₃, FePt, FePt₃ and Fe₃Pt) lay about as far below.", "r²SCAN can give a metal moments that are too large, or that the real one lacks, and can choose the wrong order."], "values": {"formation_energy_eV_per_atom": -0.095, "energy_above_hull_meV_per_atom": 29, "cohesive_energy_eV_per_atom": 5.14, "band_gap_eV": 0.0, "states_at_fermi_level_per_eV_per_atom": 0.8, "unenhanced_sommerfeld_coefficient_mJ_per_K2_per_mol_of_atoms": 1.89, "density_g_per_cm3": 13.81, "volume_Å3_per_atom": 12.55, "magnetic_order": "ferromagnetic", "kind_of_order_is_decided_in_this_method": true, "net_moment_μB_per_formula_unit": 4.27, "formation_energy_with_spin_orbit_eV_per_atom": -0.087, "band_gap_with_spin_orbit_eV": 0.0, "states_at_fermi_level_with_spin_orbit_per_eV_per_atom": 0.85, "dimensions_of_bonding": 3, "is_polar": false, "nearest_neighbours_Å": {"Co–Co": 2.51, "Co–Pt": 2.56}, "neighbours": {"Co1": "8 Co (2 at 2.51, 2 at 2.52 and 4 at 2.63 Å) and 4 Pt at 2.56 Å [cuboctahedron]", "Co2": "6 Co (2 at 2.51, 2 at 2.52 and 2 at 2.76 Å) and 6 Pt (4 at 2.63 and 2 at 2.71 Å) [cuboctahedron]", "Pt": "10 Co (4 at 2.56, 4 at 2.63 and 2 at 2.71 Å) and 2 Pt at 2.67 Å [cuboctahedron]"}, "lowest_mixture_of_other_formulas": [{"formula": "Co3Pt", "space_group": "P6_3/mmc", "share_of_atoms": 0.8, "formation_energy_eV_per_atom": -0.117, "structure_is_from": "the Materials Project"}, {"formula": "CoPt2", "space_group": "I4/mmm", "share_of_atoms": 0.2, "formation_energy_eV_per_atom": -0.152, "structure_is_from": "Alexandria"}], "energy_above_that_mixture_meV_per_atom": 29}, "structure": {"origin_choice": 2, "cell": {"a": 3.725, "c": 21.702}, "sites": [["Co", "8e", 0, 0.25, 0.1252], ["Co", "8e", 0, 0.25, 0.297], ["Pt", "8e", 0, 0.25, 0.7939]], "relaxed_in": "r²SCAN", "before_relaxation": {"source": "a calculated one from the Alexandria database", "space_group": "I4_1/amd", "origin_choice": 2, "cell": {"a": 3.71, "c": 22.188}, "sites": [["Co", "8e", 0, 0.25, 0.125], ["Co", "8e", 0, 0.25, 0.2949], ["Pt", "8e", 0, 0.25, 0.7943]]}}, "notes_on_the_results": {"notes": ["Another structure of this formula, one from Alexandria in space group Pnma, lies 11 meV per atom above the crystal."]}, "run_times": {"relaxation_and_ground_state": ["The learned potential PET-OMat, first guess at the structure, which DFT may not use (12 atoms): 11 s on 4 vCPUs (AMD EPYC).", "r²SCAN single point, 12 runs (12 atoms): from 10 s (200 k-points, light settings) to 30 s (200 k-points, spin-polarised, light settings) on 4 vCPUs (AMD EPYC), summing to 4.5 min.", "r²SCAN single point, 8 runs (spin-polarised): from 16 s (12 atoms, 675 k-points) to 49 s (48 atoms, 64 k-points, light settings) on 16 vCPUs (AMD EPYC), summing to 4.4 min.", "r²SCAN relaxation, 4 runs (12 atoms, 256 k-points, spin-polarised): from 17 s (6 steps) to 48 s (8 steps) on 16 vCPUs (AMD EPYC), summing to 1.9 min.", "r²SCAN single point with band energies (12 atoms, 675 k-points, bands at 152 k-points, spin-polarised): 25 s on 16 vCPUs (AMD EPYC).", "r²SCAN single point with density of states (12 atoms, 144 k-points, 1,152-point k-mesh for the density of states, spin-polarised): 20 s on 16 vCPUs (AMD EPYC).", "r²SCAN+SOC single point with density of states (12 atoms, 144 k-points, 1,152-point k-mesh for the density of states): 46 s on 16 vCPUs (AMD EPYC).", "Together these used 2.4 vCPU-hours."]}}